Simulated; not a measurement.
{"formula": "Mg3Nb6O11", "space_group": "P-3m1", "property": "Seebeck coefficient against doping and temperature", "of": {"carriers": "holes"}, "method": {"name": "Boltzmann equation at a constant relaxation time, on HSE06's bands with spin–orbit coupling, as our own script fitted them to its levels and r²SCAN's", "program": "The DFT code and BoltzTraP2 26.3.1", "known_error": "In our tests on 16 doped crystals with gaps under 1 eV in r²SCAN, it missed 66 measured coefficients by 20 μV/K in the median, and nine in ten by under 70."}, "notes": ["BoltzTraP2 interpolated the bands from 111 k-points that symmetry leaves distinct, and misses further points near the edges by about 1 meV.", "Each mass is that of one parabolic band with as many holes and the same conductivity or Seebeck coefficient. Those are of the holes alone, and count the undoped crystal's own among them.", "The values without an axis are for grains of all orientations side by side.", "While one sign of carrier conducts, the coefficient depends on how the relaxation time changes with energy, and not on its length. The second set of values has scattering in proportion to the density of states, which in doped crystals missed measurements by more, nearly always falling short, and sometimes had the wrong sign.", "Doping only moves the Fermi level in the static crystal's bands, which is crude at 10²¹ per cm³. Phonon drag and polarons are left out, and whether the crystal can be so doped or so heated isn't calculated."], "caution": "Some of these results are doubtful; see the notes after them.", "structure": {"cell": {"a": 6.049, "c": 7.467}, "sites": [["Mg", "1a", 0, 0, 0], ["Mg", "2d", "1/3", "2/3", 0.0764], ["Nb", "6i", 0.1544, 0.8456, 0.653], ["O", "2d", "1/3", "2/3", 0.8124], ["O", "3f", 0.5, 0, 0.5], ["O", "6i", 0.1559, 0.8441, 0.1733]], "relaxed_in": "r²SCAN", "starting_structure": "a measured one from the Crystallography Open Database"}, "values": {"net_doping_per_cm3": [1e+18, 1e+19, 1e+20, 1e+21], "seebeck_coefficient_microvolt_per_K": {"300 K": [608, 412, 229, 99], "600 K": [732, 534, 340, 165], "900 K": [577, 588, 394, 205]}, "seebeck_coefficient_with_scattering_by_density_of_states_microvolt_per_K": {"300 K": [515, 318, 139, 46], "600 K": [637, 439, 248, 98], "900 K": [461, 509, 317, 144]}, "seebeck_coefficient_by_axis_microvolt_per_K": {"a": {"300 K": [614, 417, 235, 105], "600 K": [740, 542, 347, 171], "900 K": [636, 595, 399, 209]}, "c": {"300 K": [583, 386, 200, 56], "600 K": [682, 484, 289, 114], "900 K": [194, 533, 346, 162]}}, "conductivity_over_relaxation_time_1e18_per_ohm_m_s": {"300 K": [0.013, 0.13, 1.2, 10], "600 K": [0.01, 0.1, 1.0, 9.3], "900 K": [0.011, 0.09, 0.9, 8.4]}, "conductivity_over_relaxation_time_by_axis_1e18_per_ohm_m_s": {"a": {"300 K": [0.016, 0.16, 1.5, 13], "600 K": [0.014, 0.14, 1.3, 13], "900 K": [0.015, 0.12, 1.2, 11]}, "c": {"300 K": [0.0069, 0.068, 0.63, 3.6], "600 K": [0.0041, 0.041, 0.39, 2.8], "900 K": [0.0045, 0.028, 0.27, 2.2]}}, "undoped_seebeck_coefficient_microvolt_per_K": {"600 K": -282, "900 K": -177}, "undoped_seebeck_coefficient_with_scattering_by_density_of_states_microvolt_per_K": {"600 K": -284, "900 K": -289}, "undoped_seebeck_coefficient_by_axis_microvolt_per_K": {"a": {"600 K": -86, "900 K": -32}, "c": {"600 K": -779, "900 K": -578}}, "undoped_conductivity_over_relaxation_time_1e18_per_ohm_m_s": {"600 K": 8.8e-05, "900 K": 0.0074}, "undoped_conductivity_over_relaxation_time_by_axis_1e18_per_ohm_m_s": {"a": {"600 K": 9.5e-05, "900 K": 0.0082}, "c": {"600 K": 7.5e-05, "900 K": 0.0059}}, "undoped_carriers_of_each_sign_per_cm3": {"600 K": 3200000000000000.0, "900 K": 3.1e+17}, "fermi_level_below_the_valence_band_top_eV": {"300 K": [-0.11, -0.05, 0.02, 0.12], "600 K": [-0.3, -0.18, -0.06, 0.09], "900 K": [-0.5, -0.33, -0.15, 0.05]}, "conductivity_mass_in_electron_masses": {"300 K": [2.2, 2.2, 2.3, 2.8], "600 K": [2.7, 2.7, 2.7, 3.0], "900 K": [3.1, 3.1, 3.1, 3.4]}, "seebeck_mass_in_electron_masses": {"300 K": [2.4, 2.5, 2.7, 3.6], "600 K": [3.2, 3.2, 3.2, 3.5], "900 K": [3.3, 3.3, 3.3, 3.3]}, "highest_power_factor_over_relaxation_time_1e10_W_per_m_K2_s": {"300 K": 10, "600 K": 25, "900 K": 35}, "doping_at_that_power_factor_per_cm3": {"300 K": 8e+20, "600 K": 1e+21, "900 K": 1e+21}, "seebeck_coefficient_at_that_power_factor_microvolt_per_K": {"300 K": 108, "600 K": 165, "900 K": 205}, "gap_of_these_bands_eV": 1.2}, "ground_state": {"method": "r²SCAN", "program": "dft", "energy_above_hull_meV_per_atom": 0, "magnetic_order": "none"}, "notes_on_the_results": {"notes": ["The bands are r²SCAN's, corrected by a fit to HSE06's own levels at 36 k-points. Near the edges the fit misses a point that is left out of it by about 6 meV, on average.", "The bands have a gap of 1.20 eV, against a gap of 0.47 eV in r²SCAN with spin–orbit coupling.", "Within 0.3 eV of their top, the valence bands have maxima at Γ (one valley), at Γ (one valley, 0.06 eV lower) and at Γ (one valley, 0.27 eV lower).", "The undoped crystal's own electrons and holes change the coefficient by 10 μV/K or more up to 10¹⁸ per cm³ at 900 K, and the second set's often at heavier doping and lower temperature too. Those values hang on the gap, and on giving electrons and holes the same relaxation time.", "The undoped values hang on the gap, and the coefficient above all on the assumption that electrons and holes have the same relaxation time. At 600 K they hold only for a perfect crystal, since a real one's defects can outnumber so few carriers. At 600 K the coefficient can be tens of μV/K off, since the sums count no state over 18 kT from the Fermi level. At 300 K the gap is too wide for the sums to give them.", "The highest power factor is sought among the dopings of 10¹⁷ to 10²¹ per cm³ that give the coefficient the carriers' own sign, and leave the Fermi level within 0.5 eV of the gap. At 600 and 900 K it is still rising at one of those limits.", "The remaining notes are on the crystal's structure and ground state.", "At its size, the gap in r²SCAN is typically 20 to 40% too narrow, by our tests, and can be under half the real one."]}, "run_times": {"this_property": ["r²SCAN+SOC single point with band energies, 6 runs (20 atoms, 100 k-points): from 38 s (bands at 24 k-points) to 3.2 min (bands at 59 k-points) on 16 vCPUs, summing to 10 min.", "Gaussian-process model of a hybrid's correction to the bands, 3 runs: 1 s each on 4 vCPUs (Intel Xeon), summing to 3 s.", "HSE06+SOC single point with band energies, 3 runs (20 atoms, 18 k-points, light settings): from 5.1 min (bands at 9 k-points) to 18 min (bands at 12 k-points) on 16 vCPUs (AMD EPYC), summing to 38 min.", "BoltzTraP2, band interpolation and Boltzmann transport (20 atoms, 6 bands, 111 irreducible k-points): 3 s on 4 vCPUs (Intel Xeon).", "BoltzTraP2, band interpolation and search for valleys (20 atoms, 6 bands, 111 irreducible k-points): 2 s on 4 vCPUs (Intel Xeon).", "Together these used 13 vCPU-hours."]}}